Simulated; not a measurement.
{"formula": "CuAt2O6", "space_group": "P2_1", "property": "altermagnetism and spin splitting", "method": {"name": "r²SCAN+U (U = 3 eV on Cu)", "program": "dft", "known_error": "Its classing of a given order agreed with a second analysis for all 137 antiferromagnets in our tests, so it is as sure as the calculated order and structure."}, "notes": ["The values leave out spin–orbit coupling.", "The remaining notes are on the crystal's structure and ground state.", "Nearly all the compounds of At from which the hull is built are copies of like elements' compounds, so a missing competing phase is likelier than usual.", "Spin–orbit coupling, left out unless a result names it, is strong in At. In our r²SCAN tests it raised four astatides' formation energies by 0.2 eV per At atom, lowered KAtF₄'s by as much, and narrowed the astatides' gaps by up to 0.9 eV.", "In our tests on ten oxides and oxychlorides of divalent Cu, the gap in r²SCAN with a U missed measured ones by 0.4 eV on average, and was from 1.0 too narrow to 0.4 too wide.", "With spin–orbit coupling a gap in r²SCAN+U is usually too narrow, so it needn't be nearer the real one than the gap without.", "r²SCAN+U can choose the wrong magnetic order, or give one to a crystal that really has none."], "caution": "The crystal's structure or ground state is in some doubt; see the notes after the results.", "values": {"is_altermagnet": false, "largest_spin_moment_within_a_sphere_μB": 0.72, "best_other_order_less_best_altermagnet_meV_per_magnetic_atom": -1.1}, "structure": {"cell": {"a": 5.548, "b": 4.932, "c": 9.233, "beta": 95.85}, "sites": [["Cu", "2a", 0.2177, 0, 0.245], ["At", "2a", 0.26, 0.0282, 0.8986], ["At", "2a", 0.2629, 0.5472, 0.5675], ["O", "2a", 0.0027, 0.7915, 0.6149], ["O", "2a", 0.1026, 0.3121, 0.7609], ["O", "2a", 0.1209, 0.1904, 0.0651], ["O", "2a", 0.3636, 0.8025, 0.4151], ["O", "2a", 0.4375, 0.7332, 0.0784], ["O", "2a", 0.5131, 0.2302, 0.2815]], "relaxed_in": "r²SCAN+U (U = 3 eV on Cu)", "starting_structure": "a guess, made by putting other elements into another crystal's structure, with its cell estimated from like compounds, by learned potentials and a fit to DFT's volumes"}, "ground_state": {"method": "r²SCAN+U", "program": "dft", "energy_above_hull_meV_per_atom": 0, "magnetic_order": "antiferromagnetic"}, "notes_on_the_results": {"notes": ["In the calculated order, spins are parallel out to 5.55 Å, and opposed in all of the Cu–Cu pairs at 5.92 Å and in all at 6.03 Å. The real crystal's pattern can be another.", "It isn't an altermagnet, since a translation takes one spin's atoms to the other's, which makes the two spins' bands the same at every k-point. Of the orders that were searched, the best altermagnet lies 1.1 meV per Cu higher. That compares the best order of each sort on the structure and k-points of the search's rougher runs, and so leaves out what each gains by relaxing.", "The remaining notes are on the crystal's structure and ground state.", "The ground state's band edges weren't searched for again with spin–orbit coupling, so its gap with that may be too wide."]}}